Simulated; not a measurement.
{"property": "how strain changes a point defect's energies", "host": "rock-salt TiC", "formula": "TiC", "defect": "vanadium on a site of Ti", "symbol": "V_Ti", "method": "Plane-wave PAW DFT, in a supercell of 128 sites with 6×6×6 k-points, Methfessel–Paxton smearing of 0.2 eV and the defect's own symmetry, at 0 K and without vibrations, dispersion or spin–orbit coupling. It started on that site and was rattled and relaxed, and no other site was searched. PBEsol relaxed the atoms to 0.005 eV/Å without strain, and to 0.01 at each strain of the series. r²SCAN and RPBE each moved the atoms again, without strain. Each method has its own lattice and elastic constants, and its cutoff's middle is 390 eV in PBEsol, 450 eV in r²SCAN and 390 eV in RPBE. Each relaxed cell was searched for lower electronic states of that symmetry. A strained one starts from the unstrained structure and magnetic order, so another form may come lower under strain. Dipoles come from the stress less the perfect supercell's, averaged over the defect's own symmetry.", "known_error": "On about 4×4×4 k-points the main method (PBEsol, or RPBE in Fe, Co and Ni) missed 63 measured volumes of solutes and vacancies in elemental metals by just over 25% of their mean size on average, with every clear sign right, which narrowly fails a mark that was set beforehand. It was worst in iron and for both vacancies that were checked, whose contractions came out about twice the measured ones. No compound was checked. The series' departures from straight lines depend on the k-mesh, and are unsure.", "definitions": "Strain and stress are positive in tension. The conventional cell's a lies along x and its b in the plane of x and y, and tensors are listed as xx, yy, zz, yz, xz and xy. The elastic dipole is minus the formation energy's slope in the strain, with the atoms' chemical potentials fixed. The relaxation volume is that energy's slope in the pressure, where 1 Å³ is 6.24 meV/GPa. It's the crystal's change of volume at a fixed number of sites. An atom's listed neighbours are only its nearest, and may leave out bonds that are over about a tenth longer. Under biaxial strain the crystal is a film on the named plane with a free face, and under uniaxial stress a bar along the named direction with free sides, both by linear elasticity.", "notes": [], "host_crystal": {"space_group": "Fm-3m", "a_b_c_Å": {"PBEsol": [4.293, 4.293, 4.293], "r²SCAN": [4.327, 4.327, 4.327], "RPBE": [4.359, 4.359, 4.359]}, "volume_per_atom_Å3": {"PBEsol": 9.89, "r²SCAN": 10.13, "RPBE": 10.36}, "bulk_modulus_GPa": {"PBEsol": 268, "r²SCAN": 263, "RPBE": 238}, "elastic_constants_in_PBEsol_GPa": {"C11": 556, "C12": 124, "C44": 173}}, "structure_in_PBEsol": {"point_group_within_0.04_Å": "m-3m", "in_words": "One V has 6 C at 2.11 Å, and lies on a site of Ti, which in the perfect crystal has 6 neighbours at a mean 2.15 Å.", "nearest_atoms_Å": ["V 0.00 0.00 0.00", "C 2.11 0.00 0.00", "C 0.00 0.00 -2.11", "C 0.00 0.00 2.11", "C 0.00 -2.11 0.00", "C 0.00 2.11 0.00", "C -2.11 0.00 0.00"]}, "Bader_charges_and_volumes_in_PBEsol": "V +1.53 e and 8.0 Å³; the perfect host's C -1.66 e and 11.8 Å³; the perfect host's Ti +1.66 e and 8.0 Å³", "elastic_dipole_eV": {"PBEsol": [-4.5, -4.5, -4.5, 0.0, 0.0, 0.0], "r²SCAN": [-4.7, -4.7, -4.7, 0.0, 0.0, 0.0], "RPBE": [-4.3, -4.3, -4.3, 0.0, 0.0, 0.0]}, "relaxation_volume_Å3": {"PBEsol": -2.7, "r²SCAN": -2.9, "RPBE": -2.9}, "slopes_of_the_formation_energy": {"meV_per_%_of_biaxial_strain": {"(0 0 1)": {"PBEsol": 70, "r²SCAN": 71, "RPBE": 64}}, "meV_per_%_of_strain_under_uniaxial_stress": {"[1 0 0]": {"PBEsol": 29, "r²SCAN": 29, "RPBE": 26}}}, "agreement_of_the_methods": "Each of the defect's volumes and slopes has 3 methods. Of the 3 that aren't close to zero, they agree on every sign, and their range is a median 10% of the largest size.", "series_in_PBEsol": {"hydrostatic_pressure": {"volume_change_%": [-1.5, 0.0, 1.5], "pressure_GPa": [4.15, 0.0, -3.89], "defect": {"change_in_formation_energy_meV": [-69, 0, 67], "mean_distance_from_V_to_its_6_nearest_C_Å": [2.1, 2.11, 2.12]}}, "biaxial_strain_on_(0 0 1)": {"strain_%": [-2.0, -1.0, 0.0, 1.0, 2.0], "stress_GPa": [-14.02, -6.61, 0.0, 5.9, 11.16], "volume_change_per_unit_strain": 1.55, "defect": {"change_in_formation_energy_meV": [-151, -73, 0, 68, 130], "mean_distance_from_V_to_its_6_nearest_C_Å": [2.089, 2.099, 2.11, 2.121, 2.132]}}, "uniaxial_stress_along_[1 0 0]": {"strain_%": [-1.0, 0.0, 1.0], "stress_GPa": [-5.38, 0.0, 4.84], "volume_change_per_unit_strain": 0.64, "defect": {"change_in_formation_energy_meV": [-30, 0, 27], "mean_distance_from_V_to_its_6_nearest_C_Å": [2.106, 2.11, 2.114]}}}, "run_times": ["PBEsol relaxation, in the DFT code (128 atoms): 89 s on 32 vCPUs (Intel Xeon).", "PBEsol relaxation and search for lower states of the perfect supercell, in the DFT code (128 atoms): 54 s on 32 vCPUs (AMD EPYC).", "PBEsol relaxation and search for lower states, in the DFT code (128 atoms): 106 s on 32 vCPUs (Intel Xeon).", "PBEsol relaxations and searches for lower states under strain of the perfect supercell, in the DFT code, 3 runs (128 atoms): 163 to 793 s each on 32 vCPUs (AMD EPYC).", "PBEsol relaxations and searches for lower states under strain, in the DFT code, 3 runs (128 atoms): 303 to 1,418 s each on 32 vCPUs (AMD EPYC, AMD EPYC 9755, Intel Xeon).", "r²SCAN relaxation and search for lower states of the perfect supercell, in the DFT code (128 atoms): 128 s on 32 vCPUs (AMD EPYC).", "r²SCAN relaxation and search for lower states, in the DFT code (128 atoms): 134 s on 32 vCPUs (AMD EPYC).", "RPBE relaxation and search for lower states of the perfect supercell, in the DFT code (128 atoms): 79 s on 32 vCPUs (AMD EPYC).", "RPBE relaxation and search for lower states, in the DFT code (128 atoms): 153 s on 32 vCPUs (AMD EPYC 9755)."]}